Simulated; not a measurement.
{"formula": "HfMnGe", "space_group": "I4/mmm", "property": "plasma frequency and Fermi velocity", "method": {"name": "r²SCAN", "program": "The DFT code and BoltzTraP2 26.3.1", "known_error": "In our tests on 28 metals, its plasma frequencies missed the measured ones by 13% in the median and were mostly too high, most of all in the magnets Fe and FeSn, at 1.7 and 2.6 times the measured."}, "notes": ["BoltzTraP2 interpolated the bands from 363 irreducible k-points. The sums over the Fermi surface are at 300 K, without spin–orbit coupling. The plasma frequency is Drude's, unscreened. All electrons are taken to have one mean free path λ, which isn't calculated. Correlations that make electrons heavier are left out.", "These are the figures of the magnetic order that is given, and can change much with that order.", "The remaining notes are on the crystal's structure and ground state.", "r²SCAN can give a metal moments that are too large, or that the real one lacks, and can choose the wrong order.", "r²SCAN's large moments on Mn made several metals' volumes over 5% too large in our tests."], "structure": {"cell": {"a": 3.798, "c": 13.96}, "sites": [["Hf", "4e", 0, 0, 0.173], ["Mn", "4c", 0, 0.5, 0], ["Ge", "4e", 0, 0, 0.371]], "relaxed_in": "r²SCAN", "starting_structure": "a calculated one from the Alexandria database"}, "values": {"plasma_frequency_eV": 3.28, "rms_fermi_velocity_1e5_m_per_s": 3.34, "resistivity_times_mean_free_path_1e-16_ohm_m2": 16.0, "lowest_plasma_frequency_eV": 2.42, "highest_plasma_frequency_eV": 3.64, "resistivity_times_mean_free_path_along_best_axis_1e-16_ohm_m2": 13.0, "resistivity_times_mean_free_path_along_worst_axis_1e-16_ohm_m2": 30.1}, "ground_state": {"method": "r²SCAN", "program": "dft", "energy_above_hull_meV_per_atom": 57, "magnetic_order": "antiferromagnetic"}, "notes_on_the_results": {"notes": ["The plasma frequency is 3.64 eV in the ab plane and 2.42 along c, with a root mean square of 3.28. On their own k-mesh, these sums have 0.62 states per eV and atom at the Fermi level.", "The resistivity times λ is 13.0 × 10⁻¹⁶ Ω m² in the ab plane and 30.1 along c, with a harmonic mean of 16.0.", "The remaining notes are on the crystal's structure and ground state.", "The crystal lies 57 meV per atom above another structure of this formula, one from the Materials Project in space group P-62m."]}, "run_times": {"this_property": ["r²SCAN single point with band energies, 3 runs (6 atoms, 1,024 k-points, spin-polarised): from 14 s (bands at 363 k-points) to 33 s (bands at 147 k-points) on 16 vCPUs, summing to 74 s.", "BoltzTraP2, band interpolation and Boltzmann transport, 2 runs (6 atoms, 8 bands): 6 s (147 irreducible k-points) and 8 s (363 irreducible k-points) on 4 vCPUs (Intel Xeon).", "Together these used 21 vCPU-minutes."]}}